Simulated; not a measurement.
{"property": "segregation of a dopant, solute or vacancy to a planar fault", "host": "Al", "host_structure": "fcc", "fault": "coherent twin boundary on (1 1 1)", "guest": "As on a site of Al", "series": ["Guests on sites of Al at the coherent twin boundary on (1 1 1) in fcc Al"], "definition": "A segregation energy is that of the cell with the guest at a site, less that with it at the reference, 9.2 Å from the fault's middle. A negative one means that the fault binds the guest.", "method": "r²SCAN in VASP 6.6.1, with plane waves and PAW, in a fixed periodic cell of 192 sites, in which the faults lie 18 Å apart and the guest 9.8 Å from its images. The learned potential PET-MAD, which knows no charge, relaxed 15 starts, with the guest or its neighbours pushed off each site. r²SCAN relaxed every atom, from each ideal site, with no shake to break a start's symmetry. It took the PAW files Al and As, and our own optimiser moved the atoms. Any Bader charges are critic2's, on VASP's grid, and any moments are within the PAW spheres. The plane waves had a cutoff of 350 eV, with Gaussian smearing of 0.2 eV, and energies are taken to zero width. It was relaxed on 4×4×1 k-points, and its energy is on 10×10×2. Each final structure was run with and without spin, on the coarser mesh, and the lower state kept. PBEsol and RPBE repeated the main sites as single points on r²SCAN's structures, at 350 and 350 eV. The structures were scaled by 1.007 for PBEsol and 1.018 for RPBE, which brings the pure host to that functional's own volume. There is no spin–orbit coupling, and no vibration or temperature. Neighbours are listed out to 3.44 Å, or to 1.22 times the nearest one's distance if that is more. The clean fault's and the perfect crystal's values are from smaller cells, with their own meshes and cutoffs.", "known_errors": "No segregation energy has been checked directly. The changes that they imply in an intrinsic fault's energy missed their check against four measured alloys of Cu and Ag, with 5 to 10% of solute: all fell, as measured, but the median error was 75% (8 mJ/m²), and the three of Cu fell too far. Wider or longer cells, or denser k-meshes, moved the energies of ten substitutional solutes in nonmagnetic elemental metals by 0.005 eV (5%) on average, and at most by 0.02. Larger cells weren't tried in compounds. A search with three times the starts and no symmetry changed one of 13 cases drawn at random, none of them an interstitial, by over 0.01 eV. That was Ni in TiN, by 0.06, which can leave its site in several directions. A metal's expansion is an estimate, corrected by the finer mesh's stress and a guessed stiffness, and can differ by 0.05 Å from its relaxed structure's. Any checks and tests that are quoted were made in another program, our DFT code, on like cells. On six nonmagnetic solutes in metals, the two programs' segregation energies differed on average by 0.005 eV (6%) in r²SCAN, and 0.006 (9%) in PBEsol and RPBE.", "segregation_energy_on_the_site_nearest_the_fault's_middle_eV": {"r2SCAN": -0.083, "PBEsol": -0.066, "RPBE": -0.065}, "agreement": "The methods agree on the sign. They span 0.018, or 25% of their mean size.", "sites": [{"height_ang": 0.0, "segregation_energy_eV": {"r2SCAN": -0.083, "PBEsol": -0.066, "RPBE": -0.065}, "r2SCAN": {"without_the_guest": {"stacking": "hexagonal", "neighbours_ang": "6 Al at 2.821, 6 Al at 2.838"}, "neighbours_ang": "6 Al at 2.845, 6 Al at 2.866", "move_off_the_site_ang": 0.0, "bader_charge_e": -1.5, "segregation_on_the_coarser_mesh_eV": -0.085}}, {"height_ang": -2.32, "segregation_energy_eV": {"r2SCAN": -0.027, "PBEsol": -0.036, "RPBE": -0.039}, "r2SCAN": {"without_the_guest": {"stacking": "cubic", "neighbours_ang": "9 Al at 2.820, 3 Al at 2.838"}, "neighbours_ang": "3 Al at 2.787, 6 Al at 2.845, 3 Al at 2.921", "move_off_the_site_ang": 0.09, "bader_charge_e": -1.6, "segregation_on_the_coarser_mesh_eV": -0.035}}, {"height_ang": -4.62, "segregation_energy_eV": {"r2SCAN": -0.021}, "r2SCAN": {"without_the_guest": {"stacking": "cubic", "neighbours_ang": "9 Al at 2.820, 3 Al at 2.824"}, "neighbours_ang": "3 Al at 2.834, 6 Al at 2.844, 3 Al at 2.865", "move_off_the_site_ang": 0.02, "bader_charge_e": -1.5, "segregation_on_the_coarser_mesh_eV": -0.036}}, {"height_ang": -6.93, "segregation_energy_eV": {"r2SCAN": -0.013}, "r2SCAN": {"without_the_guest": {"stacking": "cubic", "neighbours_ang": "12 Al at 2.822"}, "neighbours_ang": "9 Al at 2.846, 3 Al at 2.850", "move_off_the_site_ang": 0.0, "bader_charge_e": -1.5, "segregation_on_the_coarser_mesh_eV": -0.065}}, {"height_ang": -9.24, "role": "the reference", "stands_at_eV": 0.0, "r2SCAN": {"without_the_guest": {"stacking": "cubic", "neighbours_ang": "12 Al at 2.821"}, "neighbours_ang": "12 Al at 2.847", "move_off_the_site_ang": 0.0, "bader_charge_e": -1.5}}], "change_in_the_fault's_energy_for_each_percent_of_those_sites_mJ_per_m2": {"about": "It's an estimate for dilute guests spread at random, with no segregation. One part sums the energies on the 5 atomic planes of Al nearest the fault, and is uncertain by about 1.5, from the reference alone. The other is from the clean fault's energies in our DFT code under biaxial strains of ±2%, as each per cent changes the lattice by +0.061%, taken as alike along all axes.", "r2SCAN": -4.1, "its_parts": {"from_the_sites": -4.2, "from_the_lattice": 0.0}}, "relaxation_volume_at_the_reference_from_the_cell's_pressure_r2SCAN_ang3": 2.9, "clean_fault_r2SCAN": {"energy_mJ_per_m2": 64.7, "expansion_along_the_normal_ang": 0.02, "volume_for_each_site_ang3": 15.91}, "perfect_crystal_r2SCAN": {"space_group": "Fm-3m (225)", "unstrained_cell_to_which_the_indices_refer": {"a_ang": 3.989, "b_ang": 3.989, "c_ang": 3.989, "alpha": 90.0, "beta": 90.0, "gamma": 90.0}, "bulk_modulus_at_fixed_shape_and_sites_GPa": 93}, "structures_r2SCAN": {"about": "The atoms are those nearest the guest, in Å from it, with z along the fault's normal.", "cell_ang": [[8.462, -4.885, 0.0], [0.0, 9.771, 0.0], [0.0, 0.0, 36.941]], "at_a_height_of_0.0_ang": ["As 0.000 0.000 0.000", "Al 1.431 2.459 0.000", "Al 2.845 0.009 0.000", "Al -1.414 -2.468 0.000", "Al 1.414 -2.468 0.000", "Al -2.845 0.009 0.000", "Al -1.431 2.459 0.000", "Al -1.427 0.824 -2.345", "Al -1.427 0.824 2.345", "Al 0.000 -1.647 -2.345", "Al 0.000 -1.647 2.345", "Al 1.427 0.824 -2.345", "Al 1.427 0.824 2.345", "Al -2.809 -1.622 -2.318", "Al -2.809 -1.622 2.318", "Al 2.809 -1.622 -2.318", "Al 2.809 -1.622 2.318", "Al 0.000 3.243 -2.318", "Al 0.000 3.243 2.318", "Al -4.225 -2.439 0.000", "Al 0.000 4.878 0.000", "Al 4.225 -2.439 0.000", "Al -2.830 3.262 -2.324", "Al -2.830 3.262 2.324", "Al 1.410 -4.082 -2.324", "Al 1.410 -4.082 2.324", "Al -1.409 -0.814 -4.635", "Al -1.409 -0.814 4.635", "Al 0.000 1.627 -4.635", "Al 0.000 1.627 4.635"], "at_the_reference": ["As 0.000 0.000 0.000", "Al 1.423 2.465 0.000", "Al 2.847 0.000 0.000", "Al -1.423 -2.465 0.000", "Al 1.423 -2.465 0.000", "Al -2.847 0.000 0.000", "Al -1.423 2.465 0.000", "Al 1.424 0.822 -2.326", "Al -1.424 -0.822 2.326", "Al 1.424 -0.822 2.326", "Al 0.000 -1.644 -2.326", "Al 0.000 1.644 2.326", "Al -1.424 0.822 -2.326", "Al 2.808 1.621 2.300", "Al -2.808 -1.621 -2.300", "Al 0.000 -3.243 2.300", "Al 2.808 -1.621 -2.300", "Al -2.808 1.621 2.300", "Al 0.000 3.243 -2.300", "Al 0.000 -4.885 0.000", "Al -4.231 2.443 0.000", "Al 2.828 -3.260 2.305", "Al 1.409 -4.079 -2.305", "Al -1.409 4.079 2.305", "Al -2.828 3.260 -2.305", "Al 1.409 0.814 4.618", "Al -1.409 -0.814 -4.618", "Al 0.000 -1.627 4.618", "Al 1.409 -0.814 -4.618", "Al -1.409 0.814 4.618"]}, "run_times": ["r²SCAN relaxation of the perfect crystal, in VASP (1 atoms): 258 s on 16 vCPUs (AMD EPYC).", "r²SCAN relaxation of a fault, with single points of it and of the perfect crystal, in VASP (16 atoms): 1,008 s on 32 vCPUs (AMD EPYC).", "a search of a guest's sites and forms on the learned potential PET-MAD (192 atoms): 65 s on 16 vCPUs (AMD EPYC).", "r²SCAN runs of the wide cell without a guest, in VASP, 2 runs (192 atoms): 2,673 to 6,340 s each on 32 vCPUs (AMD EPYC, Intel Xeon).", "r²SCAN relaxation and single point of a guest at one site, in VASP, 5 runs (192 atoms): 5,693 to 12,190 s each on 32 vCPUs (AMD EPYC).", "PBEsol search for the perfect crystal's volume, in VASP (1 atoms): 50 s on 16 vCPUs (AMD EPYC).", "PBEsol single points on r²SCAN's structures, in VASP, 3 runs (192 atoms): 1,970 to 4,827 s each on 32 vCPUs (AMD EPYC).", "RPBE search for the perfect crystal's volume, in VASP (1 atoms): 55 s on 16 vCPUs (AMD EPYC).", "RPBE single points on r²SCAN's structures, in VASP, 3 runs (192 atoms): 2,422 to 4,319 s each on 32 vCPUs (AMD EPYC)."]}